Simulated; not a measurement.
{"formula": "ScMgInAl", "space_group": "Pmmm", "property": "relaxed structure and formation energy", "method": {"name": "r²SCAN", "program": "dft", "known_error": "On alloys and other crystals with few anions or none in our tests, it missed measured formation enthalpies by 0.05 eV per atom and volumes by 1.5% on average. Its competing phases and elements may have used any of our builds. Put on one zero, their energies agreed within 0.13 meV per atom in nine of ten, but about one magnetic run in fifty ended in another state."}, "notes": ["A learned potential took the relaxation's first steps, and DFT finished it. No distortion of lower symmetry was looked for, except any that an order of spins or orbitals brings, so the crystal may be unstable against one.", "The hull is built from a list of measured and predicted phases of these elements, in the same method. Most of those were relaxed by a learned potential and then loosely by DFT, which in a few left the potential's cell as it was.", "In our tests the cohesive energies of 22 transition metals missed by 0.4 eV per atom on average, and a compound carries its elements' errors in proportion.", "The states at the Fermi level are averaged over about 0.1 eV.", "Our list of phases has no other structure of this formula, so none was compared."], "structure": {"cell": {"a": 4.268, "b": 4.321, "c": 4.375}, "sites": [["Sc", "1a", 0, 0, 0], ["Mg", "1g", 0, 0.5, 0.5], ["In", "1d", 0.5, 0, 0.5], ["Al", "1f", 0.5, 0.5, 0]], "relaxed_in": "r²SCAN", "before_relaxation": {"source": "a calculated one from the Alexandria database", "space_group": "Pmmm", "cell": {"a": 4.29, "b": 4.326, "c": 4.402}, "sites": [["Sc", "1a", 0, 0, 0], ["Mg", "1g", 0, 0.5, 0.5], ["In", "1d", 0.5, 0, 0.5], ["Al", "1f", 0.5, 0.5, 0]]}}, "values": {"formation_energy_eV_per_atom": -0.385, "energy_above_hull_meV_per_atom": 33, "cohesive_energy_eV_per_atom": 3.32, "band_gap_eV": 0.0, "states_at_fermi_level_per_eV_per_atom": 0.3, "unenhanced_sommerfeld_coefficient_mJ_per_K2_per_mol_of_atoms": 0.71, "density_g_per_cm3": 4.34, "volume_Å3_per_atom": 20.17, "magnetic_order": "none", "dimensions_of_bonding": 3, "is_polar": false, "nearest_neighbours_Å": {"Mg–In": 3.04, "Sc–Al": 3.04}, "neighbours": {"Sc": "4 Al at 3.04 Å, 4 In at 3.06 Å and 4 Mg at 3.07 Å [cuboctahedron]", "Mg": "4 In at 3.04 Å, 4 Al at 3.06 Å and 4 Sc at 3.07 Å [cuboctahedron]", "In": "4 Mg at 3.04 Å, 4 Sc at 3.06 Å and 4 Al at 3.07 Å [cuboctahedron]", "Al": "4 Sc at 3.04 Å, 4 Mg at 3.06 Å and 4 In at 3.07 Å [cuboctahedron]"}, "lowest_mixture_of_other_formulas": [{"formula": "ScMgIn2", "space_group": "P4/mmm", "share_of_atoms": 0.5, "formation_energy_eV_per_atom": -0.439, "structure_is_from": "Alexandria"}, {"formula": "ScAl2", "space_group": "Fd-3m", "share_of_atoms": 0.375, "formation_energy_eV_per_atom": -0.53, "structure_is_from": "the Materials Project"}, {"formula": "Mg", "share_of_atoms": 0.125}], "energy_above_that_mixture_meV_per_atom": 33}, "notes_on_the_results": {"notes": ["The formation energy is relative to hcp Sc (ferromagnetic in r²SCAN, unlike the real metal; the moments lower that metal by about 40 meV per Sc atom), hcp Mg, tetragonal In and fcc Al.", "No lower state came from starting with parallel or opposed spins."]}, "run_times": {"relaxation_and_ground_state": ["The learned potential PET-MAD, first guess at the structure, which DFT may not use (4 atoms): 22 s on 4 vCPUs (Intel Xeon).", "r²SCAN single point, 11 runs: from 6 s (4 atoms, 392 k-points, light settings) to 18 s (8 atoms, 196 k-points, spin-polarised, light settings) on 4 vCPUs (Intel Xeon), summing to 1.9 min.", "r²SCAN relaxation (4 atoms, 432 k-points, 5 steps): 15 s on 4 vCPUs (Intel Xeon).", "r²SCAN relaxation (4 atoms, 2,662 k-points, 5 steps): 45 s on 16 vCPUs (Intel Xeon).", "r²SCAN single point with band energies (4 atoms, 588 k-points, bands at 426 k-points): 21 s on 4 vCPUs (Intel Xeon).", "Together these used 24 vCPU-minutes."]}}